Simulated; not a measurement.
{"title": "Dissociative adsorption, on bare Re(0001): AlMe₃ monomer dissociates at its bond to Me", "sort": "dissociative adsorption", "process": "Steps of this sort occur in chemical vapour and atomic layer deposition. These molecules and this surface are one of many combinations that were calculated for comparison, and need not be a working process.", "equation": "AlMe₃ → AlMe₂* + Me*", "notation": "A star marks what is bound to the surface. Me is methyl. AlMe₃ arrives as a monomer. Such compounds can form dimers or chains, and the energies leave out what it takes to part those.", "surface": "bare Re(0001)", "molecules": ["AlMe₃, trimethylaluminium (TMA)"], "series": [{"series": "on several surfaces: AlMe₃ monomer dissociates at its bond to Me", "what_changes": "the surface", "here": "bare Re(0001)"}], "method": {"slab": "The slab was cut from the bulk crystal, with 4 atomic layers. The lowest 2 are held at the bulk's places. The cell has r²SCAN+rVV10's own lattice constants. For this record DFT relaxed all but the 32 held atoms of the slab's 64 (Re₆₄), in a periodic cell of 11.01 by 11.01 Å at 120° (1.05 nm²) that is 25 Å high.", "dft": "Plane-wave PAW DFT in our DFT code, with a cutoff of 510 eV (around which the plane waves fade out), a 3×3 mesh of k-points centred on Γ, Gaussian smearing of 0.2 eV and a dipole correction. Each gas is one molecule in a box, at the same cutoff. Structures were converged on r²SCAN+rVV10's own forces, to 0.03 eV/Å unless a doubt says otherwise, by our optimiser, in which a learned potential only chooses the next point. Each energy is then a single point with a search for lower electronic states, magnetic ones included. The values in rev-vdW-DF2 and RPBE are such single points on r²SCAN+rVV10's structures, and not those methods' own minima or saddles. RPBE has no dispersion term, so can put a state that dispersion binds, as it does a large adsorbed molecule, far too high.", "search": "Paths were searched with the potential PET-MAD (PET-MAD-S 1.6, learned from r²SCAN without spin), with D3(BJ) added. From 4 choices of reacting atoms it relaxed 214 poses with the bonds half made, tried to climb from 26 of them to saddles, and drove the bonds from 20 other starts, and found 20 paths, repeats included. The choices were of these sorts: over one Re atom; with the molecule's Al brought to a Re atom bonded to nine Re, and its C to a Re atom bonded to nine Re. A second learned potential made 145 further searches for saddles and relaxed 200 poses of the adsorbed gas. 10 of the lowest paths were then tried in DFT. The record gives one that runs downhill from the gas if there is one, and otherwise the lowest, preferring those without side reactions. Each saddle has a negative curvature in DFT, and was followed down on both sides. A lower path, or another reaction altogether, may exist. Any barrier between the gas and the path's start wasn't searched for in DFT.", "zero_point_terms": "They are harmonic, from the vibrations of 15 atoms at and around the reacting bonds, with all the others held. Each is for r²SCAN+rVV10's own states, and needn't suit a method whose value is between others.", "warnings": "The optimiser's points go through the program's interface for dynamics, which can warn of a trajectory's energy whenever the search jumps to an unrelated structure. A real change of electronic state at a given structure shows against its single point, and is then listed as a doubt."}, "known_errors": ["This sort of step missed our check against measurements. Against 10 barriers from the gas to the dissociation of H₂, CH₄ and NH₃ on elemental metals, derived from experiments, r²SCAN+rVV10 was off by 0.34 eV on average (55% of their mean size), and too low in 9. Of 24 differences over 0.3 eV between those cases, r²SCAN+rVV10 had the right sign in 24, and was off by 0.26 eV (35%) on average. Most of the references are for a rigid face, where ours relaxes. That of H₂ on Ru is on the way in from the gas, where ours is a later saddle. No precursor was checked.", "In 97 random steps of this kind, searched with one potential, a second search with twice the tries found a path more than 0.1 eV lower, or one with no barrier, in 16, where barriers averaged 0.9 eV. Three slower ones hadn't ended, and neither search can find a mechanism that wasn't among its routes.", "On our structures, mostly of non-metals, VASP's single points repeated 133 of r²SCAN+rVV10's barriers to 0.008 eV on average (1% of their mean size), and 159 reaction energies to 0.012 eV (1%). A finer k-mesh moved such values by under 0.01 eV on average (under 1%), and by 0.17 eV at most.", "Energies are electronic ones, extrapolated to no smearing, with no zero-point, thermal or entropy terms and no spin–orbit coupling. They hold for this slab and coverage, and the slab's size wasn't varied for this case."], "reacting_bonds": {"site_and_mechanism": "with the molecule's Al brought to a Re atom bonded to nine Re, and its C to a Re atom bonded to nine Re", "bonds_to_break": ["Al65–C70"], "pairs_that_the_search_drew_together": ["Al65–Re53", "C70–Re49"]}, "outcome": "One saddle was found on the path.", "values": [{"quantity": "barrier", "definition": "The energy of the saddle less that of the adsorbed complex. The path itself starts 0.04 eV above the latter, and no barrier between those two was calculated. In RPBE, another of the path's saddles or minima gives a larger value, which is the one given.", "eV": {"r²SCAN+rVV10": 0.07, "rev-vdW-DF2": 0.02, "RPBE": 0.04}, "agreement": "The slab's 2 methods with dispersion span 0.05 eV.", "zero_point_term_to_add_eV": {"r²SCAN+rVV10": 0.0}}, {"quantity": "saddle's energy from the gas", "definition": "The energy of the saddle less that of the reactants apart. It's negative where the saddle lies below the gas's level.", "eV": {"r²SCAN+rVV10": -2.12, "rev-vdW-DF2": -1.71, "RPBE": -0.44}, "agreement": "The slab's 2 methods with dispersion agree on the sign, and span 0.41 eV, or 19% of r²SCAN+rVV10's value. RPBE, without dispersion, has the same sign as r²SCAN+rVV10.", "zero_point_term_to_add_eV": {"r²SCAN+rVV10": 0.02}}, {"quantity": "reverse barrier", "definition": "The energy of the saddle less that of the path's end.", "eV": {"r²SCAN+rVV10": 0.38, "rev-vdW-DF2": 0.41, "RPBE": 0.35}, "agreement": "The slab's 2 methods with dispersion span 0.03 eV, or 8% of r²SCAN+rVV10's value.", "zero_point_term_to_add_eV": {"r²SCAN+rVV10": 0.03}}, {"quantity": "adsorption energy", "definition": "The energy of the adsorbed complex less that of the reactants apart. It's negative where the gas binds, before it reacts. Only places near the reacting sites were searched.", "eV": {"r²SCAN+rVV10": -2.19, "rev-vdW-DF2": -1.73, "RPBE": -0.36}, "agreement": "The slab's 2 methods with dispersion agree on the sign, and span 0.46 eV, or 21% of r²SCAN+rVV10's value. RPBE, without dispersion, has the same sign as r²SCAN+rVV10.", "zero_point_term_to_add_eV": {"r²SCAN+rVV10": 0.03}}, {"quantity": "reaction energy", "definition": "The energy of the path's end less that of the reactants apart. It's negative where the step releases energy. The product is the minimum in which this path ends, and may not be the lowest.", "eV": {"r²SCAN+rVV10": -2.51, "rev-vdW-DF2": -2.13, "RPBE": -0.8}, "agreement": "The slab's 2 methods with dispersion agree on the sign, and span 0.38 eV, or 15% of r²SCAN+rVV10's value. RPBE, without dispersion, has the same sign as r²SCAN+rVV10.", "zero_point_term_to_add_eV": {"r²SCAN+rVV10": -0.01}}, {"quantity": "reaction energy to the lowest product found", "definition": "The same equation's energy, to the lowest product of a separate search over sites and conformers, which a learned potential proposed and DFT relaxed. No path to that product was calculated. This case's series take this value. Its route or site, before it relaxed: over one Re atom. In it Al65 is bonded to C66, C74, Re56, Re52 and Re51; C70 is bonded to H71, H73, H72, Re58, Re53 and Re57.", "eV": {"r²SCAN+rVV10": -2.72, "rev-vdW-DF2": -2.27, "RPBE": -0.91}, "agreement": "The slab's 2 methods with dispersion agree on the sign, and span 0.45 eV, or 17% of r²SCAN+rVV10's value. RPBE, without dispersion, has the same sign as r²SCAN+rVV10."}], "rate_constants": {"about": "log₁₀ of rates in s⁻¹ over one saddle at one site, by harmonic transition-state theory. Each takes its method's energies, and r²SCAN+rVV10's quantum vibrations of the atoms that the zero-point terms cover, with those under 50 cm⁻¹ raised to that. The spread is that of the methods with dispersion. It isn't the whole error, since tunnelling, other paths, anharmonic motion and the other atoms' entropy are left out. None is given where a barrier is too low for the theory, or from a molecule that the method binds by under 3kT. They haven't been checked against measurements, and aren't rates of growth or etching.", "tables": [{"of": "From the adsorbed complex over the saddle. The molecule can desorb instead, so this doesn't rank gases by how readily they react. In RPBE another saddle or minimum gives a larger rise, so there the step is probably slower.", "rates": [{"celsius": 100, "log10_per_second": {"r²SCAN+rVV10": 11.9, "rev-vdW-DF2": null, "RPBE": null}}]}, {"of": "Backwards from the path's end over the saddle.", "rates": [{"celsius": 100, "log10_per_second": {"r²SCAN+rVV10": 6.7, "rev-vdW-DF2": 6.3, "RPBE": 7.1}, "spread_in_decades": 0.4}, {"celsius": 200, "log10_per_second": {"r²SCAN+rVV10": 7.9, "rev-vdW-DF2": 7.6, "RPBE": 8.2}, "spread_in_decades": 0.3}, {"celsius": 300, "log10_per_second": {"r²SCAN+rVV10": 8.7, "rev-vdW-DF2": 8.4, "RPBE": 9.0}, "spread_in_decades": 0.3}, {"celsius": 400, "log10_per_second": {"r²SCAN+rVV10": 9.2, "rev-vdW-DF2": 9.0, "RPBE": 9.5}, "spread_in_decades": 0.2}]}]}, "states": {"about": "All of these are r²SCAN+rVV10's, unless a key names another method. An atom's number is its place in the cell, and a bonded neighbour is any atom within about 1.3 times the sum of the covalent radii, which at a saddle can be a mere contact. Energies count from the surface before the step, with any arriving gas far away. An imaginary wavenumber is from DFT's curvature along a direction that the optimiser's model gave, so its size is a lower limit. Bader's charges are left out where their basins were doubtful, and on a slab with covalent bonds between like atoms, where their signs can mislead. Löwdin's are on another scale, and are too positive by the electrons that their orbitals miss, as their mean shows. Where a molecule has no bound empty level, its LUMO is a state of its box. A d band's centre is taken from 10 eV below the Fermi level to 5 eV above. The dipole is the whole cell's, and is positive where its positive end is on top.", "in_order": [{"state": "the surface before the step", "is": "a minimum", "bonded_neighbours_Å": {"Re49": "9 Re at 2.62 to 2.75", "Re53": "9 Re at 2.62 to 2.75"}, "bader_charges_e": {"Re49": -0.08, "Re53": -0.08}, "loewdin_charges_e": {"Re49": 0.09, "Re53": 0.09, "mean of all atoms": 0.15}, "work_function_eV": 5.12, "d_band_centres_from_the_fermi_level_eV": {"Re49": -0.62, "Re53": -0.62}, "dipole_e_Å": 0.11}, {"state": "the arriving gas", "is": "a molecule of AlC₃H₉", "lengths_Å": {"Al65–C70": 1.95}, "bonded_neighbours_Å": {"Al65": "C66 1.95, C70 1.95, C74 1.95", "C70": "H71 1.09, H72 1.09, H73 1.10, Al65 1.95"}, "bader_charges_e": {"Al65": 2.35, "C70": -0.75}, "loewdin_charges_e": {"Al65": 1.21, "C70": -0.89, "mean of all atoms": 0.03}, "homo_lumo_gap_eV": {"r²SCAN+rVV10": 5.74}}, {"state": "the adsorbed complex", "is": "a minimum off the path, the lowest that was found with the gas whole, which may lie at another site", "energy_eV": -2.19, "lengths_Å": {"Al65–C70": 2.0, "Al65–Re52": 2.59, "Al65–Re49": 2.63}, "bonded_neighbours_Å": {"Re49": "Al65 2.63, 9 Re at 2.64 to 2.88", "Re52": "C74 2.45, Al65 2.59, 9 Re at 2.66 to 2.87", "Al65": "C66 2.00, C70 2.00, C74 2.09, H77 2.02, Re52 2.59, Re49 2.63, Re53 2.63", "C70": "H73 1.09, H71 1.10, H72 1.10, Al65 2.00"}, "loewdin_charges_e": {"Re49": 0.18, "Re52": 0.2, "Al65": 0.54, "C70": -0.83, "mean of all atoms": 0.13}, "work_function_eV": 4.26, "dipole_e_Å": 0.61, "other_bonds_since_the_reactants": "Re49–Al65, Re52–Al65, Re52–C74 and Al65–H77 formed"}, {"state": "the path's start", "is": "a minimum", "energy_eV": -2.16, "lengths_Å": {"Al65–C70": 2.13, "Al65–Re53": 2.7, "C70–Re49": 2.41}, "bonded_neighbours_Å": {"Re49": "C70 2.41, Al65 2.61, 9 Re at 2.68 to 2.85", "Re53": "9 Re at 2.61 to 2.85, Al65 2.70", "Al65": "C74 1.97, C70 2.13, C66 2.14, Re49 2.61, Re52 2.61, Re53 2.70", "C70": "H73 1.09, H72 1.09, H71 1.11, Al65 2.13, Re49 2.41"}, "loewdin_charges_e": {"Re49": 0.21, "Re53": 0.13, "Al65": 0.49, "C70": -0.79, "mean of all atoms": 0.13}, "work_function_eV": 4.41, "dipole_e_Å": 0.52, "other_bonds_since_the_reactants": "Re49–Al65, Re52–Al65 and Re52–C66 formed"}, {"state": "the saddle", "is": "a saddle", "energy_eV": -2.12, "lengths_Å": {"Al65–C70": 2.3, "Al65–Re53": 2.75, "C70–Re49": 2.32}, "imaginary_wavenumber_per_cm": 95, "bonded_neighbours_Å": {"Re49": "C70 2.32, Al65 2.57, 9 Re at 2.65 to 2.85", "Re53": "9 Re at 2.62 to 2.84, Al65 2.75", "Al65": "C74 1.95, C66 2.15, C70 2.30, Re49 2.57, Re52 2.60, Re53 2.75", "C70": "H73 1.09, H71 1.11, H72 1.12, Al65 2.30, Re49 2.32"}, "bader_charges_e": {"Re49": -0.23, "Re53": -0.24, "Al65": 2.25, "C70": -0.51, "sum over the atoms from the gas": 0.35}, "loewdin_charges_e": {"Re49": 0.21, "Re53": 0.13, "Al65": 0.47, "C70": -0.76, "mean of all atoms": 0.13}, "work_function_eV": 4.42, "dipole_e_Å": 0.51, "other_bonds_since_the_reactants": "Re49–Al65, Re52–Al65 and Re52–C66 formed"}, {"state": "the path's end", "is": "a minimum", "energy_eV": -2.51, "lengths_Å": {"Al65–C70": 4.24, "Al65–Re53": 2.69, "C70–Re49": 2.32}, "bonded_neighbours_Å": {"Re49": "C70 2.32, 9 Re at 2.64 to 2.81", "Re53": "9 Re at 2.62 to 2.84, Al65 2.69", "Al65": "C74 1.95, C66 2.04, Re52 2.63, Re53 2.69, Re56 2.75", "C70": "H72 1.12, H71 1.12, H73 1.12, Re61 2.29, Re49 2.32, Re64 2.34"}, "loewdin_charges_e": {"Re49": 0.19, "Re53": 0.11, "Al65": 0.39, "C70": -0.75, "mean of all atoms": 0.13}, "work_function_eV": 4.44, "dipole_e_Å": 0.5, "other_bonds_since_the_reactants": "Re52–Al65, Re52–C66, Re56–Al65, Re61–C70 and Re64–C70 formed"}]}, "structures": {"about": "Positions in Å of the reacting groups and the atoms that hold them, with the vacuum along +z. The slab is periodic in its plane, so two bonded atoms may be printed a cell apart. The minima and saddles are r²SCAN+rVV10's.", "the path's start": "Re49 1.33 0.82 12.73; Re52 2.75 -1.64 12.73; Re53 4.17 0.82 12.60; Re56 5.51 -1.59 12.59; Re61 -1.40 0.80 12.59; Re64 -0.02 -1.60 12.57; Al65 2.76 0.00 14.75; C66 2.55 -2.10 15.08; H67 1.66 -2.74 15.07; H68 2.40 -1.54 16.03; H69 3.43 -2.70 15.30; C70 0.83 0.84 15.08; H71 1.15 0.29 15.99; H72 -0.21 0.49 15.01; H73 0.83 1.88 15.39; C74 3.97 0.73 16.12; H75 3.55 0.56 17.12; H76 4.95 0.25 16.08; H77 4.12 1.81 16.00", "the saddle": "Re49 1.31 0.82 12.71; Re52 2.74 -1.64 12.73; Re53 4.15 0.81 12.61; Re56 5.51 -1.59 12.60; Re61 -1.37 0.80 12.62; Re64 -0.02 -1.62 12.56; Al65 2.63 -0.01 14.75; C66 2.46 -2.13 15.07; H67 1.69 -2.91 14.97; H68 2.09 -1.60 15.97; H69 3.38 -2.60 15.40; C70 0.47 0.77 14.86; H71 0.66 0.00 15.64; H72 -0.64 0.60 14.77; H73 0.58 1.73 15.37; C74 3.44 0.75 16.36; H75 2.92 0.45 17.27; H76 4.48 0.42 16.45; H77 3.45 1.84 16.31", "the path's end": "Re49 1.36 0.79 12.68; Re52 2.76 -1.64 12.72; Re53 4.12 0.85 12.62; Re56 5.55 -1.60 12.62; Re61 -1.37 0.80 12.66; Re64 -0.03 -1.57 12.63; Al65 4.11 -0.74 14.79; C66 2.54 -1.94 15.28; H67 1.74 -2.52 14.82; H68 2.05 -1.25 15.98; H69 3.13 -2.67 15.86; C70 -0.04 0.01 14.35; H71 -0.05 -1.02 14.78; H72 -0.92 0.53 14.82; H73 0.86 0.51 14.80; C74 4.94 -0.17 16.46; H75 4.20 0.17 17.19; H76 5.48 -1.01 16.91; H77 5.66 0.64 16.30"}, "run_times": ["search for the step's paths with the learned potential PET-MAD and D3(BJ) (77 atoms): 1,827 s on 16 vCPUs (Intel Xeon).", "first guesses at the step's saddles with the learned potential PET-MAD and D3(BJ) (77 atoms): 333 s on 16 vCPUs (AMD EPYC).", "searches for saddles and their ends with a learned potential, and not DFT, 3 runs (77 atoms): 21 to 119 s each on one shared H100.", "turning groups about their bonds, with no energies: 2 s on 4 vCPUs (Intel Xeon).", "relaxations with a learned potential, and not DFT, 2 runs (77 atoms): 23 to 34 s each on one shared H100.", "checks of the proposed structures with the learned potential PET-MAD and D3(BJ), 2 runs (77 atoms): 19 to 141 s each on 8 vCPUs (AMD EPYC).", "r²SCAN+rVV10 relaxation in our DFT code, with the learned potential PET-MAD choosing the steps, 9 runs (64 to 77 atoms): 89 to 946 s each on 16 vCPUs (AMD EPYC, Intel Xeon).", "r²SCAN+rVV10 single point in our DFT code, with a search for lower electronic states, 12 runs (64 to 77 atoms): 494 to 2,326 s each on 16 vCPUs (AMD EPYC, Intel Xeon, Intel Xeon 6975P-C, Intel Xeon Platinum 8124M).", "r²SCAN+rVV10 relaxation of a molecule in our DFT code, with the learned potential PET-MAD choosing the steps (13 atoms): 20 s on 8 vCPUs (AMD EPYC).", "r²SCAN+rVV10 single point of a molecule in our DFT code, with a search for lower electronic states (13 atoms): 33 s on 8 vCPUs (AMD EPYC).", "r²SCAN+rVV10 search for saddles and their ends in our DFT code, with the learned potential PET-MAD choosing the steps (77 atoms): 16,119 s on 16 vCPUs (Intel Xeon).", "search for the lowest product with the learned potential PET-MAD and D3(BJ) (77 atoms): 364 s on 16 vCPUs (AMD EPYC).", "rev-vdW-DF2 single point in our DFT code, with a search for lower electronic states, 2 runs (64 to 77 atoms): 375 to 418 s each on 16 vCPUs (AMD EPYC, Intel Xeon).", "RPBE single point in our DFT code, with a search for lower electronic states, 2 runs (64 to 77 atoms): 463 to 886 s each on 16 vCPUs (AMD EPYC, Intel Xeon).", "rev-vdW-DF2 single point of a molecule in our DFT code, with a search for lower electronic states (13 atoms): 16 s on 8 vCPUs (AMD EPYC).", "RPBE single point of a molecule in our DFT code, with a search for lower electronic states (13 atoms): 9 s on 8 vCPUs (AMD EPYC).", "rev-vdW-DF2 single points on 4 structures in our DFT code, with a search for lower electronic states (77 atoms): 1,208 s on 16 vCPUs (AMD EPYC).", "RPBE single points on 4 structures in our DFT code, with a search for lower electronic states (77 atoms): 1,076 s on 16 vCPUs (AMD EPYC).", "r²SCAN+rVV10 force constants by finite differences in our DFT code, 5 runs (64 to 77 atoms): 922 to 2,827 s each on 16 vCPUs (AMD EPYC, Intel Xeon).", "r²SCAN+rVV10 force constants by finite differences in our DFT code (13 atoms): 259 s on 8 vCPUs (AMD EPYC)."]}